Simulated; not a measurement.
{"reaction": "[Ti(vinyl)4]2 → 2 Ti(vinyl)4", "what": "Splitting the dimer of tetravinyltitanium, in the gas", "ligands": {"vinyl": "vinyl"}, "about": "Each species is calculated as one uncharged molecule in vacuum, in its lowest form found, whatever its form in a real solid, liquid or vapour. Molecules are chosen to fill series, and some have never been made.", "series": ["Splitting the dimer of M(vinyl)4, in the gas", "Splitting the dimer of TiZ4, in the gas"], "method": {"program": "The DFT code, in Gaussian basis sets, with all electrons and scalar relativity (X2C).", "structures": "Shapes, conformers and spins were searched with the learned potential OrbMol-v2. The lowest few of each spin were then relaxed in PBE0-D3(BJ), which also gave the harmonic vibrations. That used x2c-TZVPPall on C and H, and the energies' basis on other atoms.", "energies": "Single points on those structures, each with a search for lower electronic states, in x2c-TZVPPall (quadruple zeta from K on) with added diffuse functions, and with no counterpoise correction. Open shells are unrestricted, and so is a singlet where that lowers it. Each species has the spin that is lowest in ωB97M-V, which is the main method. ωB97M(2) is a double hybrid.", "thermal_terms": "An ideal gas at 1 bar, of rigid rotors with PBE0-D3(BJ)'s unscaled harmonic vibrations. The entropy of modes under about 100 cm⁻¹ is damped by Grimme's formula. Only one conformer counts, so entropies and free energies of floppy molecules are rough. All the methods share these terms, and the spin–orbit shift.", "charges_and_bond_orders": "Intrinsic charges and spin populations come from the DFT code's own form of intrinsic atomic orbitals, and bond orders are Wiberg–Mayer indices in similar orbitals.", "spin_orbit_coupling": "Only degenerate radicals' first-order lowering is counted, from their PBE0 orbitals, or for a free atom from the DFT code's built-in PBE atom."}, "check_against_measurements": "This reaction counts as unchecked, as the check had too few cases like it. On 20 measured enthalpies of splitting dimers (halides of Li, Na, K, Al, Ga, In, Sn and Fe, and Al2Me6), ωB97M-V is off by a mean of 5 kJ/mol (3.1%), and passes the marks that were set beforehand.", "check_of_the_search": "Of 139 random reactions that were searched again, with 2.5 times the effort and other random starts, 0 of 263 species and 2 of 32 saddles came out over 4 kJ/mol lower. The largest fall in a barrier was 41 kJ/mol (13%). The reaction enthalpies moved by a mean of 0.1 kJ/mol (0.04%). That leaves out 1 whose repeat hadn't ended.", "products_less_reactants": {"enthalpy_at_298_K_kJ_per_mol": {"ωB97M-V": 33.4, "PBE0-D3(BJ)": 41.0, "r²SCAN-D4": 30.1, "ωB97M(2)": 63.0}, "agreement": "The 4 values agree on its sign. They span 33 kJ/mol, or 98% of ωB97M-V's.", "its_parts_kJ_per_mol": {"ωB97M-V electronic energy": 40.8, "spin–orbit shift": 0.0, "PBE0-D3(BJ) zero-point energy": -13.5, "heating to 298 K": 6.1}, "PBE0-D3(BJ)_entropy_at_298_K_J_per_mol_K": 268, "ωB97M-V_Gibbs_energy_at_1_bar_kJ_per_mol": {"298 K": -47, "500 K": -97, "700 K": -144}, "D3(BJ)_dispersion's_part_of_PBE0's_value_kJ_per_mol": 52.6}, "ceilings_on_the_rate": {"method": "A rough ceiling, as no path was searched: the equilibrium constant, times the rate at which the two products would rejoin if every collision of hard spheres 5 Å across did so, and at most kT/h. A barrier to rejoining, a change of spin or the need to line up makes the real rate lower, perhaps by powers of ten. It's the forward rate alone, in the high-pressure limit, so a small molecule at a reactor's pressure can be far slower, and a surface far faster. The rates aren't checked against measurements, and an error of 10 kJ/mol changes one 8-fold at 300 °C. The methods share their entropies, whose error can be tenfold too, and isn't in the spread.", "200 °C": "In every method it's at the cap that kT/h sets, 10^13.0 per s, so the energies don't limit it.", "300 °C": "In every method it's at the cap that kT/h sets, 10^13.1 per s, so the energies don't limit it.", "400 °C": "In every method it's at the cap that kT/h sets, 10^13.1 per s, so the energies don't limit it."}, "species": [{"species": "[Ti(vinyl)4]2", "name": "tetravinyltitanium dimer", "formula": "C16H24Ti2", "spin": "singlet", "starts_relaxed": {"by the learned potential": 112, "by DFT, until clearly higher": 4}, "in_PBE0-D3(BJ)": {"bonds_to_the_centre": [{"ligand": "vinyl", "count": 2, "distances_Å": {"Ti–C": 2.089}, "bond_order": 0.78, "relaxed_force_constant_N_per_m": 174, "ligand's_intrinsic_charge_e": -0.35}, {"ligand": "vinyl", "count": 1, "binds": "bridging", "distances_Å": {"Ti–C": [2.116, 2.489]}, "sum_of_those_bonds'_orders": 0.82, "ligand's_intrinsic_charge_e": -0.27}, {"ligand": "vinyl", "count": 1, "binds": "bridging", "distances_Å": {"Ti–C": [2.268, 2.311]}, "sum_of_those_bonds'_orders": 0.8, "ligand's_intrinsic_charge_e": -0.36}, {"ligand": "vinyl", "count": 1, "binds": "bridging", "distances_Å": {"Ti–C": [2.193, 2.444]}, "sum_of_those_bonds'_orders": 0.83, "ligand's_intrinsic_charge_e": -0.31}, {"ligand": "vinyl", "count": 1, "distances_Å": {"Ti–C": 2.104}, "bond_order": 0.73, "relaxed_force_constant_N_per_m": 161, "ligand's_intrinsic_charge_e": -0.35}, {"ligand": "vinyl", "count": 1, "distances_Å": {"Ti–C": 2.036}, "bond_order": 0.79, "relaxed_force_constant_N_per_m": 215, "ligand's_intrinsic_charge_e": -0.28}, {"ligand": "vinyl", "count": 1, "distances_Å": {"Ti–C": 2.076}, "bond_order": 0.79, "relaxed_force_constant_N_per_m": 178, "ligand's_intrinsic_charge_e": -0.33}], "angles_degrees": {"C–Ti–C": [79, 81, 82, 85, 91, 100, 114, 125, 134, 155]}, "distance_between_the_centres_Å": 2.905, "bond_order_between_the_centres": 0.12, "centre's_charge_e": {"intrinsic": 1.23, "Bader": 1.93}, "dipole_moment_D": 2.93, "highest_filled_level_eV": -6.62, "orbital_gap_eV": 4.03, "zero_point_energy_kJ_per_mol": 870.4, "entropy_at_298_K_J_per_mol_K": 733, "strongest_harmonic_infrared_bands_[cm⁻¹,km/mol]": [[447, 181], [547, 126], [633, 80], [3088, 80], [3106, 121]], "atoms_Å": "Ti 0.000 0.000 0.000; C 3.038 -2.141 -2.688; C 2.667 -0.870 -2.826; H 2.321 -2.942 -2.525; H 4.079 -2.459 -2.730; H 3.473 -0.146 -2.984; C -1.398 -1.843 -0.695; C -0.189 -1.703 -1.242; H -1.872 -2.788 -0.448; H -1.999 -0.968 -0.391; H 0.383 -2.589 -1.495; C -2.014 0.798 -2.433; C -0.930 1.136 -1.728; H -2.715 1.534 -2.824; H -2.250 -0.238 -2.667; H -0.808 2.208 -1.563; C 1.985 2.133 -1.241; C 1.846 0.871 -0.801; H 1.147 2.769 -1.498; H 2.963 2.595 -1.368; H 2.779 0.366 -0.563; Ti 0.761 -0.015 -2.803; C 0.256 2.625 -4.452; C 1.014 1.577 -4.130; H -0.672 2.844 -3.930; H 0.518 3.319 -5.250; H 1.930 1.451 -4.721; C 1.384 -1.513 2.222; C 1.439 -1.230 0.919; H 0.644 -1.071 2.885; H 2.070 -2.213 2.698; H 2.216 -1.716 0.327; C -0.181 1.531 1.821; C -1.250 0.933 1.309; H -0.136 2.253 2.633; H 0.838 1.321 1.425; H -2.253 1.121 1.675; C -0.731 -1.178 -5.092; C 0.014 -1.510 -4.034; H -1.099 -1.915 -5.806; H -1.000 -0.147 -5.308; H 0.258 -2.566 -3.911"}}, {"species": "Ti(vinyl)4", "name": "tetravinyltitanium", "formula": "C8H12Ti", "spin": "singlet", "starts_relaxed": {"by the learned potential": 48, "by DFT, until clearly higher": 3}, "in_PBE0-D3(BJ)": {"bonds_to_the_centre": [{"ligand": "vinyl", "count": 1, "distances_Å": {"Ti–C": 2.07}, "bond_order": 0.85, "relaxed_force_constant_N_per_m": 190, "ligand's_intrinsic_charge_e": -0.36}, {"ligand": "vinyl", "count": 3, "distances_Å": {"Ti–C": 2.045}, "bond_order": 0.86, "relaxed_force_constant_N_per_m": 177, "ligand's_intrinsic_charge_e": -0.32}], "angles_degrees": {"C–Ti–C": [107, 109, 111, 112]}, "centre's_charge_e": {"intrinsic": 1.32, "Bader": 1.97}, "dipole_moment_D": 0.22, "highest_filled_level_eV": -7.42, "orbital_gap_eV": 5.58, "zero_point_energy_kJ_per_mol": 428.5, "entropy_at_298_K_J_per_mol_K": 501, "strongest_harmonic_infrared_bands_[cm⁻¹,km/mol]": [[569, 98], [596, 279], [991, 108], [1033, 69], [1430, 63]], "atoms_Å": "Ti 0.000 0.000 0.000; C 1.099 2.750 -0.736; C 0.160 1.829 -0.956; H 1.882 2.608 0.004; H 1.139 3.690 -1.284; H -0.583 2.059 -1.726; C 1.020 -1.379 -2.150; C -0.124 -1.424 -1.463; H 1.805 -0.659 -1.910; H 1.256 -2.033 -2.989; H -0.883 -2.154 -1.735; C -2.760 0.149 0.253; C -1.730 0.058 1.096; H -2.615 0.193 -0.829; H -3.804 0.186 0.564; H -1.925 0.012 2.166; C 1.536 0.624 2.157; C 1.638 -0.288 1.189; H 2.249 0.738 2.973; H 0.708 1.337 2.188; H 2.473 -0.985 1.190"}}], "notes_on_the_results": {"remarks": ["The dimer is bridged by 3 vinyl."]}, "run_times": ["search over shapes, conformers and spins, with the learned potential OrbMol-v2, 2 runs (21 to 42 atoms): 300 to 2,580 s each on 4 vCPUs (AMD EPYC).", "PBE0-D3(BJ) relaxations and vibrations, in the DFT code (42 atoms): 2,594 s on 16 vCPUs (AMD EPYC).", "single points in four functionals, with PBE0's charges and bond orders, in the DFT code (42 atoms): 729 s on 16 vCPUs (Intel Xeon).", "PBE0-D3(BJ) relaxations and vibrations, in the DFT code (21 atoms): 565 s on 8 vCPUs (Intel Xeon).", "single points in four functionals, with PBE0's charges and bond orders, in the DFT code (21 atoms): 168 s on 8 vCPUs (AMD EPYC)."]}